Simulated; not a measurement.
{"formula": "Th2S3", "space_group": "Pnma", "property": "formation and cohesive energy", "units": {"formation energy": "eV per atom", "cohesive energy": "eV per atom"}, "notes": ["These energies are for 0 K, without zero-point motion, and without spin–orbit coupling unless their method names it.", "The starting structure is a calculated one from the Materials Project, with 20 atoms in the primitive cell.", "Each ground state has the lowest of a few collinear magnetic orders, which needn't be the real crystal's.", "A method without structure_from relaxed the crystal itself. Its time sums all of its runs on this crystal, with any search of magnetic orders. A method with structure_from starts from that ground state, whose runs its time leaves out, and so does one with relaxed_again_from, which then relaxes the crystal by its own method. Runs on elements and free atoms, which many crystals share, are mostly left out too. Machines differ, so like runs' times can differ severalfold. K-points are counted before symmetry."], "notes_on_several_methods": [{"methods": ["MACE-MPA-0 (a learned potential that was trained on PBE), at its own relaxed structure and not DFT's", "PET-OMat (a learned potential that was trained on PBE), at its own relaxed structure and not DFT's", "PET-OMATPES (a learned potential that was trained on r²SCAN), at its own relaxed structure and not DFT's", "BEEF-vdW, with its ensemble's spread", "LAK", "r²SCAN", "r²SCAN+D4", "r²SCAN+rVV10", "r²SCAN-L", "r²SCAN+rVV10, corrected for spin–orbit coupling", "r²SCAN, corrected for spin–orbit coupling"], "note": "The ground state's runs didn't search the filling of the open d or f shell, so a state of lower energy, perhaps with a gap, may have been missed."}], "calculated": {"learned potentials": [{"method": "MACE-MPA-0 (a learned potential that was trained on PBE), at its own relaxed structure and not DFT's", "program": "UPET 0.3.1; MACE 0.3.16; ASE 3.30", "values": {"formation energy": -1.949}, "vCPU_hours": 0.46, "longest_run": "The learned potentials MACE-MPA-0, PET-MAD, PET-OMat and PET-OMATPES, relaxation in each (32 atoms): 1.9 min on 4 vCPUs (AMD EPYC)", "time_is_shared_with": ["PET-OMATPES", "PET-OMat"]}, {"method": "PET-OMat (a learned potential that was trained on PBE), at its own relaxed structure and not DFT's", "program": "UPET 0.3.1; MACE 0.3.16; ASE 3.30", "values": {"formation energy": -1.953}, "vCPU_hours": 0.46, "longest_run": "The learned potentials MACE-MPA-0, PET-MAD, PET-OMat and PET-OMATPES, relaxation in each (32 atoms): 1.9 min on 4 vCPUs (AMD EPYC)", "time_is_shared_with": ["PET-OMATPES", "MACE-MPA-0"]}, {"method": "PET-OMATPES (a learned potential that was trained on r²SCAN), at its own relaxed structure and not DFT's", "program": "UPET 0.3.1; MACE 0.3.16; ASE 3.30", "values": {"formation energy": -2.233}, "vCPU_hours": 0.46, "longest_run": "The learned potentials MACE-MPA-0, PET-MAD, PET-OMat and PET-OMATPES, relaxation in each (32 atoms): 1.9 min on 4 vCPUs (AMD EPYC)", "time_is_shared_with": ["PET-OMat", "MACE-MPA-0"]}], "the local density approximation": [{"method": "LDA", "program": "our DFT code", "notes": ["Its PAW files were made for PBE, and in tests two programs' LDA formation energies typically differed by 0.01 eV per atom, and by 0.02 in oxides."], "values": {"formation energy": -2.091}, "magnetic_order": "none", "vCPU_hours": 0.93, "longest_run": "Our DFT code, LDA single point (20 atoms, 84 k-points, spin-polarised, light settings): 49 s on 4 vCPUs (AMD EPYC)"}], "GGAs": [{"method": "BLYP", "program": "our DFT code", "values": {"formation energy": -1.997}, "magnetic_order": "none", "vCPU_hours": 1.7, "longest_run": "Our DFT code, BLYP relaxation (20 atoms, 90 k-points, 7 steps): 67 s on 16 vCPUs (Intel Xeon)"}, {"method": "PBE", "program": "VASP 6.6.1", "values": {"formation energy": -1.964}, "magnetic_order": "none"}, {"method": "PBE", "program": "our DFT code", "values": {"formation energy": -1.971}, "magnetic_order": "none", "vCPU_hours": 1.3, "longest_run": "Our DFT code, PBE single point (20 atoms, 24 k-points, spin-polarised): 52 s on 4 vCPUs (Intel Xeon)"}, {"method": "PBEsol", "program": "our DFT code", "values": {"formation energy": -2.037}, "magnetic_order": "none", "vCPU_hours": 0.98, "longest_run": "Our DFT code, PBEsol single point (20 atoms, 84 k-points, spin-polarised, light settings): 74 s on 4 vCPUs (Intel Xeon)"}, {"method": "PBEsol", "program": "VASP 6.6.1", "values": {"formation energy": -2.032}, "magnetic_order": "none"}, {"method": "revPBE", "program": "our DFT code", "values": {"formation energy": -1.884}, "magnetic_order": "none", "vCPU_hours": 1.4, "longest_run": "Our DFT code, revPBE single point (20 atoms, 24 k-points, spin-polarised): 58 s on 4 vCPUs (Intel Xeon)"}, {"method": "RPBE", "program": "our DFT code", "values": {"formation energy": -1.868}, "magnetic_order": "none", "vCPU_hours": 1.4, "longest_run": "Our DFT code, RPBE single point (20 atoms, 24 k-points, spin-polarised): 63 s on 4 vCPUs (Intel Xeon)"}], "GGAs with dispersion forces": [{"method": "BEEF-vdW", "program": "VASP 6.6.1", "values": {"formation energy": -1.99}, "magnetic_order": "none"}, {"method": "optB86b-vdW", "program": "VASP 6.6.1", "values": {"formation energy": -2.082}, "magnetic_order": "none"}, {"method": "optB88-vdW", "program": "VASP 6.6.1", "values": {"formation energy": -2.119}, "magnetic_order": "none"}, {"method": "rev-vdW-DF2", "program": "VASP 6.6.1", "values": {"formation energy": -2.084}, "magnetic_order": "none"}, {"method": "rVV10", "program": "VASP 6.6.1", "values": {"formation energy": -2.043}, "magnetic_order": "none"}, {"method": "vdW-DF-cx", "program": "VASP 6.6.1", "values": {"formation energy": -2.077}, "magnetic_order": "none"}, {"method": "vdW-DF2", "program": "VASP 6.6.1", "values": {"formation energy": -2.104}, "magnetic_order": "none"}, {"method": "vdW-DF3-opt2", "program": "VASP 6.6.1", "values": {"formation energy": -2.093}, "magnetic_order": "none"}, {"method": "BEEF-vdW, with its ensemble's spread", "program": "VASP 6.6.1", "relaxed_again_from": "r²SCAN", "magnetic_order_of_its_ground_state": "ferromagnetic, undecided", "uncertainty_of_the_calculation": {"formation energy": 0.18}, "values": {"formation energy": -1.99}}], "meta-GGAs": [{"method": "LAK", "program": "VASP 6.6.1", "values": {"formation energy": -2.228}, "magnetic_order": "ferromagnetic, undecided"}, {"method": "MS2", "program": "VASP 6.6.1", "values": {"formation energy": -2.042}, "magnetic_order": "none"}, {"method": "OFR2", "program": "VASP 6.6.1", "notes": ["In our tests this functional took one or more elements, which it isn't run on, to energies that seem too low by over 0.1 eV per atom. A compound could do the same."], "values": {"formation energy": -2.104}, "magnetic_order": "none"}, {"method": "revTPSS", "program": "VASP 6.6.1", "notes": ["In our tests this functional took one or more elements, which it isn't run on, to energies that seem too low by over 0.1 eV per atom. A compound could do the same."], "values": {"formation energy": -2.044}, "magnetic_order": "none"}, {"method": "r²SCAN", "program": "our DFT code", "values": {"formation energy": -2.229, "cohesive energy": 6.38}, "magnetic_order": "ferromagnetic, undecided", "vCPU_hours": 3.3, "longest_run": "Our DFT code, r²SCAN single point (20 atoms, 84 k-points, spin-polarised, light settings): 2.4 min on 16 vCPUs (Intel Xeon)"}, {"method": "r²SCAN", "program": "VASP 6.6.1", "values": {"formation energy": -2.23, "cohesive energy": 6.36}, "magnetic_order": "ferromagnetic, undecided"}, {"method": "r²SCAN+D4", "program": "our DFT code", "values": {"formation energy": -2.262}, "magnetic_order": "ferromagnetic, undecided", "vCPU_hours": 4.1, "longest_run": "Our DFT code, r²SCAN+D4 single point (20 atoms, 84 k-points, spin-polarised, light settings): 3.1 min on 16 vCPUs (Intel Xeon)"}, {"method": "r²SCAN+rVV10", "program": "our DFT code", "values": {"formation energy": -2.254, "cohesive energy": 6.64}, "magnetic_order": "ferromagnetic, undecided", "vCPU_hours": 3.3, "longest_run": "Our DFT code, r²SCAN+rVV10 single point (20 atoms, 84 k-points, spin-polarised, light settings): 1.8 min on 16 vCPUs (Intel Xeon)"}, {"method": "SCAN", "program": "VASP 6.6.1", "values": {"formation energy": -2.194}, "magnetic_order": "none"}, {"method": "r²SCAN+rVV10, corrected for spin–orbit coupling", "program": "our DFT code", "structure_from": "r²SCAN+rVV10", "spin_orbit_shift_from": {"formation energy": "r²SCAN+rVV10+SOC in our DFT code"}, "values": {"formation energy": -2.248}, "vCPU_hours": 1.8, "longest_run": "Our DFT code, r²SCAN+rVV10+SOC single point with density of states (20 atoms, 48 k-points, 384-point k-mesh for the density of states): 6.8 min on 16 vCPUs (AMD EPYC)"}, {"method": "r²SCAN, corrected for spin–orbit coupling", "program": "our DFT code", "structure_from": "r²SCAN", "spin_orbit_shift_from": {"formation energy": "r²SCAN+SOC in our DFT code"}, "values": {"formation energy": -2.222}, "vCPU_hours": 3.2, "longest_run": "Our DFT code, r²SCAN+SOC single point with density of states (20 atoms, 48 k-points, 384-point k-mesh for the density of states): 12 min on 16 vCPUs (AMD EPYC)"}], "hybrid functionals": [{"method": "B3LYP", "program": "our DFT code", "values": {"formation energy": -2.195}, "magnetic_order": "none", "vCPU_hours": 22, "longest_run": "Our DFT code, B3LYP single point (20 atoms, 32 k-points, spin-polarised): 13 min on 32 vCPUs (Intel Xeon)"}, {"method": "HSE06", "program": "our DFT code", "values": {"formation energy": -2.169}, "magnetic_order": "none", "vCPU_hours": 15, "longest_run": "Our DFT code, HSE06 single point (20 atoms, 32 k-points, spin-polarised): 8.4 min on 32 vCPUs (AMD EPYC)"}, {"method": "HSE06", "program": "VASP 6.6.1", "values": {"formation energy": -2.167}, "magnetic_order": "none"}, {"method": "HSE06+D3", "program": "our DFT code", "values": {"formation energy": -2.275}, "magnetic_order": "none", "vCPU_hours": 17, "longest_run": "Our DFT code, HSE06+D3 single point (20 atoms, 32 k-points, spin-polarised): 9.1 min on 32 vCPUs (AMD EPYC)"}, {"method": "HSEsol", "program": "our DFT code", "values": {"formation energy": -2.222}, "magnetic_order": "none", "vCPU_hours": 14, "longest_run": "Our DFT code, HSEsol relaxation (20 atoms, 32 k-points, 7 steps): 6.7 min on 32 vCPUs (AMD EPYC)"}, {"method": "PBE0", "program": "our DFT code", "values": {"formation energy": -2.2}, "magnetic_order": "none", "vCPU_hours": 17, "longest_run": "Our DFT code, PBE0 single point (20 atoms, 32 k-points, spin-polarised): 8.1 min on 32 vCPUs (AMD EPYC)"}, {"method": "r²SCAN0", "program": "our DFT code", "values": {"formation energy": -2.361}, "magnetic_order": "none", "vCPU_hours": 17, "longest_run": "Our DFT code, r²SCAN0 relaxation (20 atoms, 32 k-points, spin-polarised, 8 steps): 8.3 min on 32 vCPUs (AMD EPYC)"}, {"method": "r²SCANh", "program": "our DFT code", "values": {"formation energy": -2.278}, "magnetic_order": "none", "vCPU_hours": 19, "longest_run": "Our DFT code, r²SCANh relaxation (20 atoms, 32 k-points, 7 steps): 11 min on 32 vCPUs (AMD EPYC)"}, {"method": "HSE06, corrected for spin–orbit coupling", "program": "our DFT code", "structure_from": "HSE06", "spin_orbit_shift_from": {"formation energy": "r²SCAN+SOC in our DFT code"}, "values": {"formation energy": -2.163}, "vCPU_hours": 0.29, "longest_run": "Our DFT code, r²SCAN+SOC single point with density of states (20 atoms, 48 k-points, 384-point k-mesh for the density of states): 65 s on 16 vCPUs (AMD EPYC)"}]}, "without_a_value": [{"methods": ["revPBE+D3 in our DFT code"]}, {"methods": ["r²SCAN+D3 in our DFT code"]}, {"methods": ["AM05 in VASP"], "why": "It ran, and gave no value of this that we count. Its report says: Elemental S couldn't be calculated in AM05, so there is no formation energy."}, {"methods": ["r²SCAN in ABINIT"], "why": "Our set-up doesn't run it."}, {"methods": ["PBE+D3 in our DFT code"]}, {"methods": ["AFQMC on cohesion, on r²SCAN in our DFT code"], "why": "Our set-up doesn't run it: This set-up of AFQMC has no energy for a free atom of Th."}, {"methods": ["diffusion Monte Carlo on cohesion, on r²SCAN in our DFT code"], "why": "Our set-up doesn't run it: This tool has no energy for a free atom of Th."}, {"methods": ["the RPA on formation and cohesion, on r²SCAN in our DFT code"], "why": "Our set-up doesn't run it: For the magnetic cell of this crystal, with 20 atoms in 470 Å³, one of the RPA's runs could outlast the 20 hours on 32 vCPUs that a run is given here. The time also goes by a cell's electrons and its symmetry, and is longer for a metal, a magnet or a narrow gap, which take a finer k-mesh here. That goes by its ground state in r²SCAN, and not by the real crystal."}]}